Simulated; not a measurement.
{"formula": "CoRu", "space_group": "Pmma", "property": "thermal expansion", "method": {"name": "the quasi-harmonic approximation to first order (Grüneisen's relation), by finite displacements in r²SCAN", "program": "The DFT code for the forces and stresses, with our own scripts for the phonons and their sums", "known_error": "In our test of r²SCAN on 24 metals, mostly elements, the mean coefficient near 300 K was typically 10% from the measured one, and nine in ten were within 27%, while along an axis r²SCAN and PBEsol differed by up to 7 × 10⁻⁶/K in seven metals, and by 17 in a layered one."}, "notes": ["The phonons are frozen waves at 4 special wavevectors, in supercells of up to 24 atoms, with the crystal pulled and pushed by up to 0.8%.", "The wavevectors were chosen by the learned potential PET-OMat, which gives 11.1 × 10⁻⁶/K for the mean coefficient, on a structure that the potential relaxed and DFT didn't. In our tests such a set typically missed a denser one's mean coefficient by 1%, and one time in ten by 4%, and an axis by three times as much.", "The modes and the stiffness are kept as at 0 K, so above 300 K a real crystal's coefficient usually rises further than these do.", "The full quasi-harmonic approximation, which lets the crystal soften as it swells, is no surer than the first order. Here the full approximation takes each frequency as a straight line in the strain. In our test on seven cubic crystals, a fifth to a third of its rise over the first-order value came from that simplification.", "In our test, a finer set of wavevectors typically moved the Grüneisen parameter of a group of modes by under 0.1, but by up to 0.4, and its mean frequency by up to 6%.", "The listed modes are at the volume of 0 K, and their Grüneisen parameters are for pressure from all sides. A single mode's is less sure than a group's, above all at a low frequency.", "In a metal the axes are much less sure than their mean.", "Left out are defects, melting and other changes of phase, and any anharmonicity beyond the modes' shift with strain.", "The spins are held in their order of 0 K at every temperature, so the change of volume as that order is lost, as in Invar, is left out too, as is their heat capacity.", "Heat's excitation of an ion's low-lying d or f levels isn't calculated, so where such levels are unequally filled the axes can be far off.", "In our test of r²SCAN on magnetic metals, the mean coefficient was 1% too high for Fe, 18% too high for Co, 19% too low for Ni (against values from memory), and 2.4 times the measured one for Cr, which is near its Néel point.", "A mean coefficient is over the directions, and at one temperature unless a range is named. The bulk moduli are Reuss's bound. Those at 0 and 300 K are the static lattice's at those temperatures' volumes, so they have only the softening that comes from swelling. The modes are grouped by frequency, and their Grüneisen parameters are weighted by heat capacity. Those, the thermal pressures and any compliances are at the volume of 0 K with zero-point motion, and the mean coefficient is the thermal pressure over three times the modulus there.", "Wavevectors q are in the reciprocal axes of the conventional cell.", "The remaining notes are on the crystal's structure and ground state.", "r²SCAN puts the magnetic metals Cr, Fe and Co too low in energy beside many of their compounds, so one that has been made can seem unstable, most of all where that element is among its competing phases.", "r²SCAN can give a metal moments that are too large, or that the real one lacks, and can choose the wrong order."], "structure": {"cell": {"a": 4.134, "b": 2.654, "c": 4.422}, "sites": [["Co", "2e", 0.25, 0, 0.1644], ["Ru", "2f", 0.25, 0.5, 0.6747]], "relaxed_in": "r²SCAN", "starting_structure": "an ordered model of a disordered alloy, made by putting other elements into a structure from the Materials Project or the Crystallography Open Database and relaxing it with the learned potential PET-OMat"}, "values": {"mean_linear_expansion_at_300_K_1e-6_per_K": 10.3, "expansion_by_axis_at_300_K_1e-6_per_K": {"a": 12.5, "b": 8.3, "c": 10.1}, "thermal_pressure_by_axis_at_300_K_MPa_per_K": {"a": 8.5, "b": 6.8, "c": 7.2}, "compliances_at_0_K_per_TPa": {"S11": 2.44, "S22": 3.83, "S33": 3.15, "S12": -0.86, "S13": -0.34, "S23": -1.44}, "mean_linear_expansion_by_temperature_1e-6_per_K": {"100 K": 6.0, "200 K": 9.3, "300 K": 10.3, "400 K": 10.7, "500 K": 10.9, "700 K": 11.1, "1000 K": 11.3, "1300 K": 11.5}, "mean_linear_expansion_from_300_to_1000_K_1e-6_per_K": 11.0, "fully_quasi_harmonic_expansion_at_300_K_1e-6_per_K": 11.0, "electrons_part_of_expansion_1e-6_per_K": 0.1, "mean_gruneisen_parameter_at_300_K": 2.29, "mean_frequency_by_third_of_the_modes_cm-1": {"lowest": 139, "middle": 198, "highest": 245}, "gruneisen_parameter_by_third_of_the_modes": {"lowest": 2.2, "middle": 2.3, "highest": 2.5}, "part_of_mean_expansion_by_third_of_the_modes_1e-6_per_K": {"lowest": 3.3, "middle": 3.4, "highest": 3.5}, "thermal_pressure_at_300_K_MPa_per_K": 7.4, "zero_point_swelling_percent_of_volume": 0.46, "volume_at_300_K_Å3_per_atom": 12.26, "density_at_300_K_g_per_cm3": 10.84, "static_bulk_modulus_GPa": 246, "bulk_modulus_at_0_K_GPa": 242, "bulk_modulus_at_300_K_GPa": 235, "heat_capacity_at_constant_pressure_at_300_K_J_per_K_mol_atoms": 24.4, "specific_heat_at_300_K_J_per_g_K": 0.305, "electrons_part_of_heat_capacity_J_per_K_mol_atoms": 0.7, "calculated_wavevectors": [{"at": "q = (0, 0, 1/2)", "percent_of_zone": 11.1, "modes_as_cm-1_and_gruneisen_parameter": [[99, 1.7], [112, 1.6], [113, 2.3], [131, 1.6], [167, 2.5], [205, 2.29], [208, 2.46], [210, 1.88], [231, 3.45], [240, 2.21], [250, 2.24], [250, 2.09]]}, {"at": "q = (1/3, 0, 1/2)", "percent_of_zone": 22.2, "modes_as_cm-1_and_gruneisen_parameter": [[123, 2.8], [142, 2.0], [145, 1.6], [146, 1.9], [197, 2.13], [197, 1.96], [199, 2.29], [206, 2.31], [214, 2.24], [228, 2.59], [260, 2.33], [265, 2.29]]}, {"at": "q = (0, 1/3, 1/2)", "percent_of_zone": 22.2, "modes_as_cm-1_and_gruneisen_parameter": [[115, 2.2], [135, 2.2], [144, 2.6], [162, 2.2], [183, 2.41], [200, 2.37], [209, 2.57], [219, 2.36], [225, 2.88], [227, 2.62], [231, 2.43], [254, 2.34]]}, {"at": "q = (1/3, 1/3, 1/2)", "percent_of_zone": 44.4, "modes_as_cm-1_and_gruneisen_parameter": [[124, 2.8], [146, 2.0], [150, 2.3], [160, 2.4], [184, 2.47], [187, 2.1], [199, 2.47], [207, 2.39], [234, 2.68], [238, 2.55], [264, 2.34], [269, 2.33]]}]}, "ground_state": {"method": "r²SCAN", "program": "dft", "energy_above_hull_meV_per_atom": 183, "magnetic_order": "antiferromagnetic"}, "notes_on_the_results": {"notes": ["No mode at these wavevectors has a negative Grüneisen parameter.", "In DFT the crystal has no imaginary mode at the wavevectors that were calculated for these numbers, near the volume that zero-point motion gives it. The electrons are smeared by 0.25 eV, which can hide an instability that comes from states near the Fermi level. The crystal is stable throughout the zone in the learned potential PET-OMat, on a structure that the potential relaxed and DFT didn't.", "A separate calculation of its harmonic spectrum, by frozen waves, found no imaginary mode at its own wavevectors."]}, "run_times": {"this_property": ["The learned potential PET-OMat, relaxation, and quasi-harmonic phonons in supercells (4-atom unit cell): 69 s on 4 vCPUs (Intel Xeon).", "r²SCAN single point, 80 runs (spin-polarised): from 17 s (8 atoms, 1,430 k-points) to 2.0 min (24 atoms, 96 k-points) on 16 vCPUs (AMD EPYC), summing to 76 min.", "Together these used 20 vCPU-hours."]}}